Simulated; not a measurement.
{"formula": "Ag2S2O7", "space_group": "P-1", "property": "relaxed structure and formation energy", "method": {"name": "r²SCAN", "program": "dft", "known_error": "On oxides and halides in our tests, it missed measured formation enthalpies by 0.07 eV per atom and volumes by 1% on average. Its competing phases and elements may have used one too. Put on one zero, their energies agreed within 0.13 meV per atom in nine of ten, but about one magnetic run in fifty ended in another state."}, "notes": ["The hull is built from a list of measured and predicted phases of these elements, in the same method. Most of those were relaxed by a learned potential and then loosely by DFT, which in a few left the potential's cell as it was.", "In our tests the cohesive energies of 22 transition metals missed by 0.4 eV per atom on average, and a compound carries its elements' errors in proportion.", "A label such as Ag1 counts that element's sites, in the structure's order.", "A crystal with this formula and space group has been made, but this one began from another, predicted structure, and needn't have the same arrangement of atoms.", "The formation energy is relative to fcc Ag, orthorhombic S₈ and O₂ molecules.", "r²SCAN puts Cu's and Ag's filled d levels too high, so such a compound's gap is typically 0.8 to 1.5 eV too narrow, and can close."], "structure": {"cell": {"a": 6.909, "b": 6.994, "c": 6.954, "alpha": 83.54, "beta": 61.82, "gamma": 84.84}, "sites": [["Ag", "2i", 0.1288, 0.1788, 0.2358], ["Ag", "2i", 0.2657, 0.3603, 0.6991], ["S", "2i", 0.2355, 0.6666, 0.2477], ["S", "2i", 0.3606, 0.8484, 0.8064], ["O", "2i", 0.1061, 0.5267, 0.222], ["O", "2i", 0.1028, 0.8354, 0.3484], ["O", "2i", 0.2119, 0.7239, 0.7922], ["O", "2i", 0.2635, 0.0359, 0.8821], ["O", "2i", 0.3766, 0.5826, 0.3388], ["O", "2i", 0.418, 0.7402, 0.0024], ["O", "2i", 0.4191, 0.1485, 0.3744]], "relaxed_in": "r²SCAN", "before_relaxation": {"source": "a calculated one from the Alexandria database", "space_group": "P-1", "cell": {"a": 7.005, "b": 7.117, "c": 7.141, "alpha": 82.77, "beta": 64.4, "gamma": 83.31}, "sites": [["Ag", "2i", 0.1295, 0.183, 0.2417], ["Ag", "2i", 0.2813, 0.3524, 0.6737], ["S", "2i", 0.228, 0.6715, 0.2512], ["S", "2i", 0.3497, 0.8521, 0.8186], ["O", "2i", 0.0992, 0.5352, 0.2265], ["O", "2i", 0.0998, 0.841, 0.3445], ["O", "2i", 0.2065, 0.7344, 0.7944], ["O", "2i", 0.2586, 0.0412, 0.8849], ["O", "2i", 0.3706, 0.5853, 0.3436], ["O", "2i", 0.4038, 0.7399, 0.0165], ["O", "2i", 0.4348, 0.1515, 0.3466]]}}, "values": {"formation_energy_eV_per_atom": -1.081, "energy_above_hull_meV_per_atom": 0, "cohesive_energy_eV_per_atom": 3.95, "band_gap_eV": 2.76, "gap_is_direct": false, "least_direct_gap_eV": 3.06, "density_g_per_cm3": 4.43, "volume_Å3_per_atom": 13.37, "magnetic_order": "none", "dimensions_of_bonding": 3, "is_polar": false, "nearest_neighbours_Å": {"S–O": 1.45, "Ag–O": 2.42}, "neighbours": {"Ag1": "7 O at 2.42 to 2.84 Å", "Ag2": "6 O at 2.42 to 2.65 Å [1 more O at 3.16 Å]", "S1": "4 O (2 at 1.45, 1 at 1.46 and 1 at 1.63 Å)", "S2": "4 O (3 at 1.45 and 1 at 1.68 Å)", "O1, O2, O3, O4, O5 and O7": "1 S at 1.45 to 1.46 Å and 2 Ag at 2.42 to 2.65 Å", "O6": "2 S at 1.63 and 1.68 Å (125° apart) and 1 Ag at 2.84 Å"}, "shortest_distances_of_other_pairs_Å": {"Ag–Ag": 3.5}, "lowest_mixture_of_other_formulas": [{"formula": "Ag2SO4", "space_group": "Fddd", "share_of_atoms": 0.636, "formation_energy_eV_per_atom": -0.986, "structure_is_from": "the Materials Project"}, {"formula": "SO3", "space_group": "P2_1/c", "share_of_atoms": 0.364, "formation_energy_eV_per_atom": -1.117, "structure_is_from": "the Materials Project"}], "energy_above_that_mixture_meV_per_atom": -47}, "notes_on_the_results": {"notes": ["DFT reaches this structure both by itself and after a learned potential has taken the relaxation's first steps. No distortion of lower symmetry was looked for, except any that an order of spins or orbitals brings, so the crystal may be unstable against one.", "Through its 7 O, Ag1 shares edges with 2 Ag and 1 S, and corners with 2 Ag and 6 S. Through its 6 O, Ag2 shares edges with 2 Ag, and corners with 2 Ag (Ag–O–Ag 90 to 106°) and 6 S. Through its 4 O, S1 shares corners with 7 Ag and 1 S (S–O–S 125°). Through its 4 O, S2 shares an edge with 1 Ag, and corners with 5 Ag and 1 S (S–O–S 125°).", "Another structure of this formula, one from the Materials Project in space group P-1 too, is level with the crystal, and its volume is about 3% smaller.", "No moments survive from a start with parallel spins.", "The band gap is indirect, from the zone-boundary point k = (0.5, 0.5, 0) to Γ. The least direct gap lies at Γ. Here k is in the reciprocal axes of the conventional cell."]}, "run_times": {"relaxation_and_ground_state": ["The learned potential PET-MAD, first guess at the structure, which DFT may not use (22 atoms): 15 s on 4 vCPUs (AMD EPYC).", "r²SCAN single point, 3 runs (22 atoms): from 10 s (36 k-points, spin-polarised) to 17 s (150 k-points) on 16 vCPUs (AMD EPYC), summing to 38 s.", "r²SCAN relaxation, 3 runs (22 atoms): from 8 s (3×3×3 k-mesh, 2 steps) to 20 s (36 k-points, 10 steps) on 16 vCPUs (AMD EPYC), summing to 47 s.", "r²SCAN single point with band energies, 2 runs (22 atoms, 36 k-points): 9 s (bands at 14 k-points) and 16 s (bands at 125 k-points) on 16 vCPUs (AMD EPYC).", "Together these used 30 vCPU-minutes."]}}